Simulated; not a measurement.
{"formula": "Ba2RhZnN", "space_group": "P4/mmm", "property": "Bader charges", "method": {"name": "r²SCAN+rVV10, with Bader's analysis of the density", "program": "our DFT code", "known_error": "In our tests on over 100 crystals, our DFT code's and VASP's mean charges of an element differed by 0.01 e in the median, and by about 0.3 e at most, in perchlorates, where our DFT code's match a calculation with all the electrons."}, "notes": ["A Bader charge is not an oxidation state: in a salt it's usually smaller, and in an alloy it also counts how the atoms share the space.", "Our own script averages the atoms' charges, and gives any maximum of the density on a bond between two like atoms of a non-metal or metalloid to those atoms.", "Electrons between the atoms, as in an electride, count as an atom's unless the density has a maximum there."], "values": {"mean_charges_e": {"Ba": 1.17, "Rh": -0.32, "Zn": -0.76, "N": -1.27}, "mean_basin_volumes_Å3": {"Ba": 27.0, "Rh": 26.3, "Zn": 30.9, "N": 12.9}}, "structure": {"cell": {"a": 5.725, "c": 3.789}, "sites": [["Ba", "2e", 0, 0.5, 0.5], ["Rh", "1a", 0, 0, 0], ["Zn", "1c", 0.5, 0.5, 0], ["N", "1b", 0, 0, 0.5]], "relaxed_in": "r²SCAN+rVV10", "starting_structure": "a calculated one from the Alexandria database"}, "ground_state": {"method": "r²SCAN+rVV10", "program": "our DFT code", "energy_above_hull_meV_per_atom": 103, "magnetic_order": "none"}, "run_times": {"this_property": ["Our DFT code, r²SCAN+rVV10 single point with Bader charges (5 atoms, 648 k-points): 17 s on 4 vCPUs (AMD EPYC)."]}}